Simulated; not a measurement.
{"formula": "Mg4In3Ga2", "space_group": "C2/m", "property": "plasma frequency and Fermi velocity", "method": {"name": "r²SCAN", "program": "The DFT code and BoltzTraP2 26.3.1", "known_error": "In our tests on 28 metals, its plasma frequencies missed the measured ones by 13% in the median and were mostly too high, most of all in the magnets Fe and FeSn, at 1.7 and 2.6 times the measured."}, "notes": ["BoltzTraP2 interpolated the bands from 2225 irreducible k-points. The sums over the Fermi surface are at 300 K, without spin–orbit coupling. The plasma frequency is Drude's, unscreened. All electrons are taken to have one mean free path λ, which isn't calculated. Correlations that make electrons heavier are left out."], "caution": "The crystal's structure or ground state is in some doubt; see the notes after the results.", "values": {"plasma_frequency_eV": 6.29, "rms_fermi_velocity_1e5_m_per_s": 10.4, "resistivity_times_mean_free_path_1e-16_ohm_m2": 13.9, "lowest_plasma_frequency_eV": 4.45, "highest_plasma_frequency_eV": 7.23, "resistivity_times_mean_free_path_along_best_axis_1e-16_ohm_m2": 10.9, "resistivity_times_mean_free_path_along_worst_axis_1e-16_ohm_m2": 25.0}, "structure": {"cell": {"a": 9.793, "b": 4.304, "c": 10.526, "beta": 117.49}, "sites": [["Mg", "4i", 0.0894, 0, 0.3956], ["Mg", "4i", 0.3608, 0, 0.1153], ["In", "2a", 0, 0, 0], ["In", "4i", 0.293, 0, 0.7753], ["Ga", "4i", 0.373, 0, 0.3895]], "relaxed_in": "r²SCAN", "starting_structure": "a calculated one from the Alexandria database"}, "ground_state": {"method": "r²SCAN", "program": "dft", "energy_above_hull_meV_per_atom": 41, "magnetic_order": "none"}, "notes_on_the_results": {"notes": ["The plasma frequency is 7.23 eV along b, 6.81 at 11° from [101] and 4.45 at 7° from [10−1], with a root mean square of 6.29. On their own k-mesh, these sums have 0.30 states per eV and atom at the Fermi level.", "The resistivity times λ is 10.9 × 10⁻¹⁶ Ω m² along b, 11.8 at 12° from [101] and 25.0 at 8° from [10−1], with a harmonic mean of 13.9.", "The remaining notes are on the crystal's structure and ground state.", "The crystal's relaxation moved far from the starting structure."]}, "run_times": {"this_property": ["r²SCAN single point with band energies, 7 runs (9 atoms, 240 k-points): from 9 s (bands at 128 k-points) to 42 s (bands at 2,225 k-points) on 16 vCPUs (AMD EPYC), summing to 2.3 min.", "BoltzTraP2, band interpolation and Boltzmann transport, 4 runs (9 atoms): from 16 s (6 bands, 128 irreducible k-points) to 41 s (7 bands, 2,225 irreducible k-points) on 4 vCPUs (AMD EPYC), summing to 1.8 min.", "Together these used 43 vCPU-minutes."]}}